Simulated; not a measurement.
{"formula": "Zr6Mn2Au", "space_group": "Immm", "property": "magnetocrystalline anisotropy and orbital moments", "method": {"name": "r²SCAN with spin–orbit coupling, in the projected form, by second variation, summed by tetrahedra", "program": "dft", "known_error": "On 20 ferromagnetic metals in our tests, given their measured structures and orders, it had the measured easy direction for 16 and the anisotropy constant within a factor of two for 10, but another order can reverse its sign. r²SCAN has no unique form for spins that can tilt. On 60 random magnets with small cells, in the DFT code but with smearing, older PAW data and coarser k-meshes, the spin–orbit part in its multicollinear form, which we trust less, differed from the projected form's by a median of 21%, and had the other sign for 6. In the projected form, second variation came within 10% of self-consistent runs for 56 of the 58 of those that had both."}, "notes": ["These values belong to the calculated collinear order, which may well not be the real one, and another order would have others.", "The anisotropy is for 0 K, and includes the dipolar energy. We haven't tested the orbital moments against measurements.", "An element's sites are numbered as they come in the structure.", "The remaining notes are on the crystal's structure and ground state.", "r²SCAN can give a metal moments that are too large, or that the real one lacks, and can choose the wrong order."], "caution": "Some of these results are doubtful; see the notes after them.", "structure": {"cell": {"a": 8.712, "b": 8.679, "c": 9.789}, "sites": [["Zr", "8l", 0, 0.3014, 0.2387], ["Zr", "8m", 0.2056, 0, 0.1724], ["Zr", "8n", 0.295, 0.3115, 0], ["Mn", "4g", 0, 0.1508, 0], ["Mn", "4i", 0, 0, 0.3696], ["Au", "2b", 0, 0.5, 0.5], ["Au", "2d", 0.5, 0, 0.5]], "relaxed_in": "r²SCAN", "starting_structure": "a calculated one from the Alexandria database"}, "values": {"anisotropy_constant_MJ_per_m3": 0.27, "anisotropy_energy_meV_per_magnetic_atom": 0.15, "easy_axis": "b", "hard_axis": "a", "direction_is_clear_of_the_k_point_error": true, "spin_magnetisation_T": 0.13, "orbital_moments_μB": {"spins along b": {"Zr1": -0.01, "Zr2": -0.015, "Zr3": -0.018, "Mn1": -0.005, "Mn2": -0.002, "Au1": 0.006, "Au2": 0.012}, "spins along c": {"Zr1": -0.014, "Zr2": -0.01, "Zr3": -0.006, "Mn1": 0.008, "Mn2": 0.001, "Au1": 0.007, "Au2": -0.004}}}, "ground_state": {"method": "r²SCAN", "program": "dft", "energy_above_hull_meV_per_atom": 118, "magnetic_order": "ferromagnetic"}, "notes_on_the_results": {"notes": ["Spin–orbit coupling is added to the collinear state by second variation. In r²SCAN the spin moments within atomic spheres are Zr1 −0.28, Zr2 −0.29, Zr3 −0.36, Mn1 2.93, Mn2 2.78, Au2 −0.03 μB. The magnetic atoms are taken to be those of Mn1 and Mn2.", "The easiest direction is b. Spins along c cost 0.153 meV per magnetic atom more, and along a, the hardest, 0.219. The barrier between the first two is K = 0.266 MJ/m³, to within about 0.086 from the k-points and how they are summed.", "In meV per magnetic atom, the energy along c less that along b is made of +0.065 from spin–orbit coupling in second variation with smearing, +0.099 from removing the smearing and −0.011 from the dipolar fields between the atoms (without a sample's shape). Half the change in each element's spin–orbit energy is Zr −0.075, Mn −0.101, Au +0.221. That splits what two elements cause together equally between them, and would add up to the first part if second order were exact. The shares leave out what removing the smearing adds, so they are at best a rough guide to which element causes the anisotropy.", "Orbital moments are means over a site's atoms, projected on orthogonalised (Löwdin) atomic orbitals, in second variation, and positive where parallel to the atom's spin.", "The anisotropy field 2|K|/M would be 5.3 T and the hardness 4.57, but no field, magnetic hardness or energy product is given as a value where μ₀M is under 0.2 T.", "The elements' parts nearly cancel, so second variation may be far off a self-consistent result.", "The dipolar part is summed over the spin density of the run without spin–orbit coupling. It leaves out each atom's field on itself, taking an atom to be all the points that lie nearest to it.", "In its projected form, r²SCAN sees the spin density only along the direction that is being tested, so a tilt of the spins away from that direction has no exchange field.", "The finest k-mesh has 2,916 points. The directions' energies are summed on it by tetrahedra, which have no smearing but converge more slowly with the k-mesh. The density, the spin and orbital moments and the elements' shares have a Gaussian smearing of 0.1 eV. The PAW data and the cutoff, of 528 eV, are the defaults of the DFT code."]}, "run_times": {"this_property": ["r²SCAN single point (18 atoms, 108 k-points, spin-polarised): 2.2 min on 8 vCPUs (Intel Xeon).", "NumPy and SciPy, dipolar sum over the spin density: 28 s on 8 vCPUs (Intel Xeon).", "r²SCAN single point with force-theorem magnetic anisotropy, continued from the converged state, 2 runs (18 atoms, 108 k-points, spin-polarised): 18 min (864-point k-mesh for the non-self-consistent bands) and 33 min (2,916-point k-mesh for the non-self-consistent bands) on 8 vCPUs (Intel Xeon).", "Together these used 7.2 vCPU-hours."]}}